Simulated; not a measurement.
{"formula": "Li2Ag2TiS4", "space_group": "I-42m", "property": "refractive index and optical absorption", "method": {"name": "r²SCAN by independent particles, moved to HSE06's gap, without excitons, local fields, phonons or spin–orbit coupling", "program": "dft", "known_error": "In our tests on 54 crystals with direct gaps over 1.2 eV, it missed the refractive index measured below the gap by 3% on average, while Abbe numbers were about a quarter too high, and absorption near the edge was often only half the measured."}, "notes": ["The onsets share the error of HSE06's gap. In our tests on nine compounds of Cu with an early transition metal, HSE06 was usually too wide, by 0.3 eV on average, and in two such oxides of Ag it was within 0.25.", "Coordinates of k are in the reciprocal axes of the conventional cell.", "The remaining notes are on the crystal's structure and ground state.", "r²SCAN puts Cu's and Ag's filled d levels too high, so such a compound's gap is typically 0.6 to 1.1 eV too narrow, and can close."], "structure": {"cell": {"a": 5.935, "c": 10.766}, "sites": [["Li", "4e", 0, 0, 0.2894], ["Ag", "4c", 0, 0.5, 0], ["Ti", "2a", 0, 0, 0], ["S", "8i", 0.2157, 0.2157, 0.1304]], "relaxed_in": "r²SCAN", "starting_structure": "a calculated one, made by putting other elements into a structure from the Materials Project or the Crystallography Open Database and relaxing it with the learned potential PET-OMat"}, "values": {"refractive_index_at_long_wavelengths": 2.32, "electronic_permittivity": 5.4, "refractive_index_at_589_nm": 2.49, "refractive_index_at_589_nm_by_polarisation": {"across c": 2.53, "along c": 2.42}, "birefringence_at_long_wavelengths": 0.095, "birefringence_at_589_nm": 0.106, "abbe_number": null, "onset_of_direct_absorption_at_1_per_μm_eV": 2.88, "onset_above_band_gap_eV": 0.44, "onset_of_direct_absorption_at_10_per_μm_eV": 3.35, "direct_absorption_at_589_nm_per_μm": 0, "efficiency_of_an_ideal_solar_cell_0.5_μm_thick_by_direct_absorption_percent": 5.2}, "ground_state": {"method": "r²SCAN", "program": "dft", "energy_above_hull_meV_per_atom": 8, "magnetic_order": "none"}, "notes_on_the_results": {"notes": ["Every transition is moved up by 0.78 eV, which makes the least direct gap 2.68 eV, as in HSE06. The band gap in HSE06 is 2.44 eV, and without phonons nothing is absorbed between the two.", "The transition across r²SCAN's least direct gap, at the zone-boundary point k = (0.5, 0.5, 0), is forbidden or nearly so: its Kane energy 2|p|²/m is under 0.01 eV. The first transition at that point whose mean Kane energy is 1 eV or more lies 2.36 eV higher.", "Some polarisation reaches 1 per μm at 2.87 eV, and at 2.95 eV all of them do, a spread of 0.08 eV. By axis, it is first reached at 2.95 eV across c and 2.87 eV along c.", "Up to 10 eV, the mean ε₂, smoothed by 0.1 eV, has 5 peaks, of which the lowest in energy and the most prominent are 6.0 at 3.7 eV, 7.3 at 5.3 eV, 5.6 at 7.2 eV and 5.5 at 8.2 eV.", "The mean index rises by 0.1705 from 656 to 486 nm, for an Abbe number of 8.8, which doesn't count, since the crystal absorbs at or near those wavelengths.", "Sunlight (AM1.5G) offers 6.9 mA/cm² above the band gap of 2.44 eV, of which a film 500 nm thick on a mirror, with no reflection at its front, absorbs 2.7 by direct transitions. With only the radiative loss of a perfect absorber with that gap, a film's efficiency would be 5.2%."]}, "run_times": {"this_property": ["HSE06 single point with band energies (9 atoms, 75 k-points, bands at 5 k-points): 22 s on 16 vCPUs (Intel Xeon).", "r²SCAN single point with independent-particle optics (9 atoms, 5×5×5 k-mesh, 82 bands, k·p interpolation between the k-points): 19 s on 4 vCPUs (AMD EPYC).", "r²SCAN single point with independent-particle optics (9 atoms, 5×5×5 k-mesh, 1 k-point for the optics, 21 empty bands): 9 s on 4 vCPUs (AMD EPYC).", "Together these used 7.7 vCPU-minutes."]}}